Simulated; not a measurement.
{"reaction": "Ta(OH)4 → Ta(OH)3 + OH", "what": "Loss of OH from tetrahydroxotantalum as a radical, in the gas", "ligands": {"OH": "hydroxo"}, "about": "Each species is calculated as one uncharged molecule in vacuum, in its lowest form found, whatever its form in a real solid, liquid or vapour. Molecules are chosen to fill series, and some have never been made.", "series": ["Loss of OH from M(OH)4 as a radical, in the gas", "Loss of X from TaX4 as a radical, in the gas", "Loss of OH from Ta(OH)ₙ as a radical, in the gas"], "method": {"program": "The DFT code, in Gaussian basis sets, with all electrons and scalar relativity (X2C).", "structures": "Shapes, conformers and spins were searched with the learned potential OrbMol-v2. The lowest few of each spin were then relaxed in PBE0-D3(BJ), which also gave the harmonic vibrations. That used x2c-TZVPPall on C and H, and the energies' basis on other atoms.", "energies": "Single points on those structures, each with a search for lower electronic states, in x2c-TZVPPall (quadruple zeta from K on) with added diffuse functions, and with no counterpoise correction. Open shells are unrestricted, and so is a singlet where that lowers it. Each species has the spin that is lowest in ωB97M-V, which is the main method. ωB97M(2) is a double hybrid. Its second-order term can fail badly for a partly filled d shell, above all in the first row.", "CCSD(T)": "On restricted Hartree–Fock orbitals, in x2c-TZVPPall, plus MP2's change on going to x2c-QZVPPall with added diffuse functions. Hf to Hg instead have cc-pwCVTZ-PP and cc-pwCVQZ-PP, with core potentials. The valence is correlated, with any shells just under it, and the rest is frozen. It isn't extrapolated to a complete basis.", "thermal_terms": "An ideal gas at 1 bar, of rigid rotors with PBE0-D3(BJ)'s unscaled harmonic vibrations. The entropy of modes under about 100 cm⁻¹ is damped by Grimme's formula. Only one conformer counts, so entropies and free energies of floppy molecules are rough. All the methods share these terms, and the spin–orbit shift.", "charges_and_bond_orders": "Intrinsic charges and spin populations come from the DFT code's own form of intrinsic atomic orbitals, and bond orders are Wiberg–Mayer indices in similar orbitals.", "spin_orbit_coupling": "Its shift is that of self-consistent two-component PBE0, in a triple-zeta basis with spin–orbit core potentials on heavy atoms. A light degenerate radical has its first-order lowering instead, and a free F, Cl or Br atom has its hydride's shift plus that lowering (an atom's from the DFT code's built-in PBE atom)."}, "check_against_measurements": "This reaction counts as unchecked, as the check had too few cases like it. On 30 measured transition metals' bond enthalpies (nearly all to F, Cl or methyl, and none of them to Zr or Hf), ωB97M-V is off by a mean of 18 kJ/mol (4.8%), and passes the marks that were set beforehand.", "check_of_the_search": "Of 139 random reactions that were searched again, with 2.5 times the effort and other random starts, 0 of 263 species and 2 of 32 saddles came out over 4 kJ/mol lower. The largest fall in a barrier was 41 kJ/mol (13%). The reaction enthalpies moved by a mean of 0.1 kJ/mol (0.04%). That leaves out 1 whose repeat hadn't ended.", "products_less_reactants": {"enthalpy_at_298_K_kJ_per_mol": {"ωB97M-V": 425.9, "PBE0-D3(BJ)": 433.0, "r²SCAN-D4": 449.8, "ωB97M(2)": 427.8, "CCSD(T)": 423.4}, "agreement": "The 5 values agree on its sign. They span 26 kJ/mol, or 6% of ωB97M-V's.", "its_parts_kJ_per_mol": {"ωB97M-V electronic energy": 437.3, "spin–orbit shift": -2.4, "PBE0-D3(BJ) zero-point energy": -14.1, "heating to 298 K": 5.0}, "PBE0-D3(BJ)_entropy_at_298_K_J_per_mol_K": 144, "ωB97M-V_Gibbs_energy_at_1_bar_kJ_per_mol": {"298 K": 383, "500 K": 354, "700 K": 325}, "D3(BJ)_dispersion's_part_of_PBE0's_value_kJ_per_mol": 4.1}, "the_broken_bond_in_PBE0-D3(BJ)": {"ligand": "OH", "distances_Å": {"Ta–O": 1.904}, "bond_order": 0.98, "relaxed_force_constant_N_per_m": 349, "ligand's_intrinsic_charge_e": -0.38, "ligand's_Bader_charge_e": -0.63, "electronic_energy_to_part_the_unrelaxed_fragments_kJ_per_mol": 524, "their_relaxation_afterwards_kJ_per_mol": {"the rest": -79, "the ligand": -1}}, "ceilings_on_the_rate": {"method": "A rough ceiling, as no path was searched: the equilibrium constant, times the rate at which the two products would rejoin if every collision of hard spheres 5 Å across did so, and at most kT/h. A barrier to rejoining, a change of spin or the need to line up makes the real rate lower, perhaps by powers of ten. It's the forward rate alone, in the high-pressure limit, so a small molecule at a reactor's pressure can be far slower, and a surface far faster. The rates aren't checked against measurements, and an error of 10 kJ/mol changes one 8-fold at 300 °C. The methods share their entropies, whose error can be tenfold too, and isn't in the spread.", "200 °C": {"log10_of_the_rate_per_s": {"ωB97M-V": -29.5, "PBE0-D3(BJ)": -30.3, "r²SCAN-D4": -32.1, "ωB97M(2)": -29.7, "CCSD(T)": -29.2}, "spread_across_methods_in_powers_of_ten": 2.9, "in_ωB97M-V": {"set_by": "the products' parting", "ΔH_kJ_per_mol": 425, "log10_of_the_prefactor_of_exp(−ΔH/RT)_per_s": 17.5}}, "300 °C": {"log10_of_the_rate_per_s": {"ωB97M-V": -21.3, "PBE0-D3(BJ)": -22.0, "r²SCAN-D4": -23.5, "ωB97M(2)": -21.5, "CCSD(T)": -21.1}, "spread_across_methods_in_powers_of_ten": 2.4, "in_ωB97M-V": {"set_by": "the products' parting", "ΔH_kJ_per_mol": 425, "log10_of_the_prefactor_of_exp(−ΔH/RT)_per_s": 17.4}}, "400 °C": {"log10_of_the_rate_per_s": {"ωB97M-V": -15.6, "PBE0-D3(BJ)": -16.2, "r²SCAN-D4": -17.5, "ωB97M(2)": -15.7, "CCSD(T)": -15.4}, "spread_across_methods_in_powers_of_ten": 2.0, "in_ωB97M-V": {"set_by": "the products' parting", "ΔH_kJ_per_mol": 424, "log10_of_the_prefactor_of_exp(−ΔH/RT)_per_s": 17.3}}}, "species": [{"species": "Ta(OH)4", "name": "tetrahydroxotantalum", "formula": "H4O4Ta", "spin": "doublet", "⟨S²⟩_in_ωB97M-V": 0.751, "starts_relaxed": {"by the learned potential": 36, "by DFT, until clearly higher": 1}, "in_PBE0-D3(BJ)": {"bonds_to_the_centre": [{"ligand": "OH", "count": 4, "distances_Å": {"Ta–O": 1.904}, "bond_order": 0.98, "relaxed_force_constant_N_per_m": 349, "ligand's_intrinsic_charge_e": -0.38}], "angles_degrees": {"O–Ta–O": [94, 99, 140]}, "centre's_charge_e": {"intrinsic": 1.53, "Bader": 2.52}, "centre's_intrinsic_spin_population": 0.97, "dipole_moment_D": 0.03, "highest_filled_level_eV": -4.79, "orbital_gap_eV": 3.5, "zero_point_energy_kJ_per_mol": 135.4, "entropy_at_298_K_J_per_mol_K": 387, "strongest_harmonic_infrared_bands_[cm⁻¹,km/mol]": [[240, 243], [518, 464], [532, 364], [693, 128], [3970, 725]], "atoms_Å": "Ta 0.000 0.000 0.000; O 0.612 -0.457 -1.743; H 1.176 -1.160 -2.057; O 1.582 0.817 0.675; H 1.968 1.676 0.526; O -1.747 0.475 -0.586; H -2.333 1.188 -0.345; O -0.445 -0.834 1.652; H -0.785 -1.700 1.862"}}, {"species": "Ta(OH)3", "name": "trihydroxotantalum", "formula": "H3O3Ta", "spin": "singlet", "spins_tried": ["singlet", "triplet"], "starts_relaxed": {"by the learned potential": 66, "by DFT, until clearly higher": 10}, "in_PBE0-D3(BJ)": {"bonds_to_the_centre": [{"ligand": "OH", "count": 3, "distances_Å": {"Ta–O": 1.854}, "bond_order": 1.11, "relaxed_force_constant_N_per_m": 419, "ligand's_intrinsic_charge_e": -0.33}], "angles_degrees": {"O–Ta–O": [120]}, "centre's_charge_e": {"intrinsic": 0.99, "Bader": 1.91}, "dipole_moment_D": 0.01, "highest_filled_level_eV": -4.44, "orbital_gap_eV": 4.02, "zero_point_energy_kJ_per_mol": 98.8, "entropy_at_298_K_J_per_mol_K": 348, "strongest_harmonic_infrared_bands_[cm⁻¹,km/mol]": [[124, 112], [282, 102], [373, 456], [752, 229], [3987, 783]], "atoms_Å": "Ta 0.000 0.000 0.000; O -0.107 -1.189 1.418; H -0.504 -1.351 2.270; O 1.079 -0.388 -1.457; H 1.678 -1.027 -1.834; O -0.972 1.579 0.038; H -1.172 2.377 -0.444"}}, {"species": "OH", "name": "hydroxyl radical", "formula": "HO", "smiles": "[OH]", "spin": "doublet", "⟨S²⟩_in_ωB97M-V": 0.753}], "run_times": ["search over shapes, conformers and spins, with the learned potential OrbMol-v2, 3 runs (2 to 9 atoms): 14 to 109 s each on 4 vCPUs (AMD EPYC, Intel Xeon).", "PBE0-D3(BJ) relaxations and vibrations, in the DFT code, 3 runs (2 to 9 atoms): 5 to 2,589 s each on 4 vCPUs (AMD EPYC).", "single points in four functionals, with PBE0's charges and bond orders, in the DFT code, 3 runs (2 to 9 atoms): 8 to 253 s each on 4 vCPUs (AMD EPYC).", "PBE0 single points without and with spin–orbit coupling, in the DFT code, 3 runs (2 to 9 atoms): 4 to 60 s each on 4 vCPUs (AMD EPYC).", "CCSD(T) in a triple-zeta basis, and MP2 in a quadruple-zeta one, in the DFT code (9 atoms): 336 s on 16 vCPUs (AMD EPYC).", "CCSD(T) in a triple-zeta basis, and MP2 in a quadruple-zeta one, in the DFT code (7 atoms): 63 s on 8 vCPUs (AMD EPYC).", "CCSD(T) in a triple-zeta basis, and MP2 in a quadruple-zeta one, in the DFT code (2 atoms): 3 s on 4 vCPUs (AMD EPYC).", "PBE0-D3(BJ) single points of the two unrelaxed fragments, in the DFT code (7 atoms): 46 s on 4 vCPUs (AMD EPYC)."]}